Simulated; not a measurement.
{"formula": "As2TeSe2", "space_group": "R-3m", "property": "infrared spectrum", "method": {"name": "r²SCAN+rVV10, from the harmonic vibrations at Γ and the Born charges, with the response to a field in r²SCAN", "program": "dft", "known_error": "In our tests of r²SCAN on 200 measured infrared and Raman lines of 41 crystals, half of the frequencies were within 1.6% and nine in ten within 7%, soft ones worst, but no intensity was compared with a measurement."}, "notes": ["By symmetry, the optical modes are 2A1g + 2Eg, seen in Raman spectra alone; and 2A2u + 2Eu, seen in infrared spectra alone.", "Only a few kinds of bond are examined in naming a mode's motion, so it may also stretch others.", "The lines are at their harmonic, transverse frequencies, and a negative one is imaginary. Stability away from Γ wasn't calculated. Intensities are areas, averaged over directions and for a mole of the formula as it's written. A relative one has the largest as 100, and is null where symmetry forbids the line. Brackets give the direction of the field that is absorbed. Only the main shares of the kinetic energy are given.", "The values leave out spin–orbit coupling."], "caution": "Some of these results are doubtful; see the notes after them.", "structure": {"cell": {"a": 3.872, "c": 28.462}, "sites": [["As", "6c", 0, 0, 0.4009], ["Te", "3a", 0, 0, 0], ["Se", "6c", 0, 0, 0.2161]], "relaxed_in": "r²SCAN+rVV10", "starting_structure": "a calculated one from the Alexandria database"}, "values": {"infrared_active_lines": 4, "strongest_line_cm-1": null, "as_calculated_for_the_unstable_structure": {"strongest_line_cm-1": null, "its_intensity_km_per_mol": null, "total_intensity_km_per_mol": 8869, "highest_polar_longitudinal_frequency_cm-1": 213, "lines": [{"frequency_cm-1": -82, "symmetry": "Eu (⊥ c)", "relative_intensity": 100, "raman_active": false, "kinetic_energy": "As 64%, Se 29%", "motion": "stretches As–Se"}, {"frequency_cm-1": 68, "symmetry": "Eg", "relative_intensity": null, "raman_active": true, "kinetic_energy": "As 62%, Se 38%"}, {"frequency_cm-1": 98, "symmetry": "A1g", "relative_intensity": null, "raman_active": true, "kinetic_energy": "Se 63%, As 37%"}, {"frequency_cm-1": 121, "symmetry": "Eu (⊥ c)", "relative_intensity": 0, "raman_active": false, "kinetic_energy": "Te 63%, Se 35%"}, {"frequency_cm-1": 132, "symmetry": "A2u (∥ c)", "relative_intensity": 1, "raman_active": false, "kinetic_energy": "Te 69%, Se 24%"}, {"frequency_cm-1": 143, "symmetry": "Eg", "relative_intensity": null, "raman_active": true, "kinetic_energy": "Se 62%, As 38%", "motion": "stretches As–Se"}, {"frequency_cm-1": 205, "symmetry": "A2u (∥ c)", "relative_intensity": 2, "raman_active": false, "kinetic_energy": "As 59%, Se 40%", "motion": "stretches As–Se"}, {"frequency_cm-1": 232, "symmetry": "A1g", "relative_intensity": null, "raman_active": true, "kinetic_energy": "As 63%, Se 37%", "motion": "stretches As–Se"}]}}, "ground_state": {"method": "r²SCAN+rVV10", "program": "dft", "energy_above_hull_meV_per_atom": 72, "magnetic_order": "none"}, "notes_on_the_results": {"notes": ["The mode at 82i cm⁻¹ would give the strongest line if its frequency were real. No line or strength counts as a value, since the structure is unstable.", "The Born charges, as means over directions and each element's atoms, are 7.65 for As, −5.14 for Te and −5.08 for Se. A line's dipole needn't follow from the mean Born charges, since their principal values run from 2.55 to 10.20 for As, from −5.76 to −3.90 for Te and from −7.33 to −0.60 for Se.", "An imaginary frequency means that in r²SCAN+rVV10 the crystal would distort along that vibration. Moving the atoms along the vibration at 82i cm⁻¹ would lower the space group to Cm or C2, or further, depending on how its components are combined.", "The remaining notes are on the crystal's structure and ground state.", "Another structure of this formula, one built by analogy with a form of Sb₂TeSe₂, in space group R3m, lies 51 meV per atom below the crystal.", "In r²SCAN+rVV10, a gap as narrow as this crystal's is often half the real one, or less."]}, "run_times": {"this_property": ["r²SCAN+rVV10 finite-difference Γ-point phonons with their ground state (5 atoms, 432 k-points): 38 s on 16 vCPUs (Intel Xeon).", "r²SCAN DFPT permittivity and Born charges with their ground state (5 atoms, 432 k-points, 1,024-point k-mesh for the density and further k-points of its own for the field's response): 55 s on 16 vCPUs (AMD EPYC).", "Together these used 25 vCPU-minutes."]}}